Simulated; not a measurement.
{"formula": "C15H13BrCl2N2O3", "space_group": "P-1", "property": "band gap", "method": {"name": "HSE06, without phonons or spin–orbit coupling, but for the values that name the coupling", "program": "dft", "known_error": ""}, "notes": ["Coordinates of k are in the reciprocal axes of the conventional cell."], "structure": {"cell": {"a": 3.804, "b": 12.344, "c": 16.699, "alpha": 73.91, "beta": 87.48, "gamma": 87.47}, "sites": [["C", "2i", 0.0117, 0.3858, 0.3359], ["C", "2i", 0.0607, 0.8469, 0.8876], ["C", "2i", 0.125, 0.1998, 0.0309], ["C", "2i", 0.1599, 0.316, 0.0014], ["C", "2i", 0.174, 0.3059, 0.2889], ["C", "2i", 0.201, 0.1852, 0.3422], ["C", "2i", 0.239, 0.155, 0.6899], ["C", "2i", 0.259, 0.1298, 0.9834], ["C", "2i", 0.3267, 0.3618, 0.9247], ["C", "2i", 0.3326, 0.2226, 0.6117], ["C", "2i", 0.374, 0.9378, 0.4178], ["C", "2i", 0.4202, 0.1753, 0.906], ["C", "2i", 0.4533, 0.2915, 0.8763], ["C", "2i", 0.4705, 0.8245, 0.4429], ["C", "2i", 0.4764, 0.0013, 0.3377], ["H", "2i", -0.0635, 0.4663, 0.2927], ["H", "2i", 0.0182, 0.306, 0.2352], ["H", "2i", 0.0586, 0.3704, 0.0386], ["H", "2i", 0.082, 0.1881, 0.7342], ["H", "2i", 0.1705, 0.9852, 0.802], ["H", "2i", 0.1942, 0.4015, 0.3798], ["H", "2i", 0.2229, 0.6494, 0.6281], ["H", "2i", 0.233, 0.0396, 0.0067], ["H", "2i", 0.2219, 0.9763, 0.4591], ["H", "2i", 0.3897, 0.7749, 0.5046], ["H", "2i", 0.4342, 0.3326, 0.2623], ["H", "2i", 0.5139, 0.1512, 0.2478], ["H", "2i", 0.4767, 0.8787, 0.1314], ["O", "2i", 0.0366, 0.9576, 0.8598], ["O", "2i", 0.0543, 0.1528, 0.4108], ["O", "2i", 0.2244, 0.7866, 0.8503], ["N", "2i", 0.3339, 0.0456, 0.7146], ["N", "2i", 0.3967, 0.1151, 0.3049], ["Br", "2i", 0.1827, 0.3761, 0.5796], ["Cl", "2i", 0.3533, 0.6526, 0.2206], ["Cl", "2i", 0.3769, 0.5056, 0.8901]], "relaxed_in": "r²SCAN+rVV10", "starting_structure": "a measured one from the Crystallography Open Database"}, "values": {"band_gap_eV": 3.74, "gap_type": "direct", "valence_top_at": "zone-boundary point k = (0, 0.5, 0)", "conduction_bottom_at": "zone-boundary point k = (0, 0.5, 0)", "least_direct_gap_eV": 3.74, "band_gap_with_spin_orbit_eV": 3.74}, "ground_state": {"method": "r²SCAN+rVV10", "program": "dft", "energy_above_hull_meV_per_atom": 258, "band_gap_eV": 2.99, "magnetic_order": "none"}, "notes_on_the_results": {"notes": ["Spin–orbit coupling doesn't change the gap in r²SCAN on this structure, and so is taken not to change HSE06's."]}, "run_times": {"this_property": ["HSE06 single point with band energies (72 atoms, 12 k-points, bands at 4 k-points): 51 s on 32 vCPUs (Intel Xeon).", "r²SCAN single point, 2 runs (72 atoms): 10 s (16 k-points) and 17 s (60 k-points) on 16 vCPUs (AMD EPYC).", "r²SCAN single point with band energies, 2 runs (72 atoms, 16 k-points): 13 s (bands at 25 k-points) and 31 s (bands at 68 k-points) on 16 vCPUs (AMD EPYC).", "r²SCAN+SOC single point with band energies (72 atoms, 16 k-points, with a search for the band edges over many further k-points): 30 s on 16 vCPUs (AMD EPYC).", "Together these used 54 vCPU-minutes.", "Of these, the runs added for a study of the band edges with spin–orbit coupling (methods run: r²SCAN, r²SCAN+SOC) used 27 vCPU-minutes.", "A calculation may also rest on runs that weren't added for it."]}}